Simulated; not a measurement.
{"formula": "PbEuBr4", "space_group": "R-3m", "property": "Mössbauer parameters", "of": {"nucleus": "151Eu"}, "method": {"name": "r²SCAN+rVV10", "program": "dft", "known_error": "In our tests its isomer shifts missed 26 measured ones by 1.3 mm/s on average, of a range of 14."}, "notes": ["The parameters are for atoms at rest. Velocities are for the γ ray of 21.54 keV. The coupling is eQVzz, for the ground level's tabulated quadrupole moment Q of +903 mb (Stone, IAEA, INDC(NDS)-0833, 2021).", "The isomer shift is against EuF₃, from the density at the nucleus by a straight line that is fitted to the measured shifts of 26 sites. It spreads the shifts of Eu(II) about half as widely again as they are measured. For Eu(III) it has held only in oxides and a fluoride. Beside Cl and Br, r²SCAN left that ion partly divalent, and its shift 4 mm/s too low. We haven't compared this nucleus's calculated couplings with measured ones.", "Spin–orbit coupling is left out, which can move the gradients at and beside Pb and Eu. In our tests it moved some heavy elements' by next to nothing, and Bi's in Bi₂Se₃ by over half.", "The gradients are those of the magnetic state, whose order, uneven filling of the orbitals or slight distortion can give a site a gradient or an asymmetry that the structure's symmetry forbids.", "In a metal, Eu that is really trivalent or of intermediate valence can come out too nearly divalent, with a shift that is several mm/s too low.", "The remaining notes are on the crystal's structure and ground state.", "r²SCAN can make the volume of a compound of divalent Eu 5% too small."], "caution": "The crystal's structure or ground state is in some doubt; see the notes after the results.", "values": {"sites": {"Eu": {"isomer_shift_mm_per_s": -13.4, "quadrupole_coupling_mm_per_s": 6.03, "Vzz_1e21_V_per_m2": 4.8, "asymmetry": 0, "Vzz_axis": "along c"}}}, "structure": {"cell": {"a": 4.434, "c": 74.494}, "sites": [["Pb", "3a", 0, 0, 0], ["Pb", "3b", 0, 0, 0.5], ["Eu", "6c", 0, 0, 0.0835], ["Br", "6c", 0, 0, 0.1888], ["Br", "6c", 0, 0, 0.2712], ["Br", "6c", 0, 0, 0.3555], ["Br", "6c", 0, 0, 0.4382]], "relaxed_in": "r²SCAN+rVV10", "starting_structure": "a calculated one, made by putting other elements into a structure from the Materials Project or the Crystallography Open Database and relaxing it with the learned potential PET-OMat"}, "ground_state": {"method": "r²SCAN+rVV10", "program": "dft", "energy_above_hull_meV_per_atom": 52, "magnetic_order": "ferromagnetic", "kind_of_order_is_decided_in_this_method": false}, "notes_on_the_results": {"notes": ["No hyperfine field is given, since in our tests at Eu and Gd its contact part was 3 to 8 times the whole measured field.", "The remaining notes are on the crystal's structure and ground state.", "The magnetic order is undecided, since the lowest states are too close to rank with confidence.", "r²SCAN puts europium's filled 4f states too high, which often closes a gap, and then makes its magnetic order unreliable. In that functional the crystal's electrons nearly fill whole bands, so the real one may well be a semiconductor.", "Spin–orbit coupling takes the ground state's density of states at the Fermi level from 0.12 to 0.97 per eV per atom. So large a change may come from a sharp peak, and is then unreliable.", "r²SCAN+rVV10 can choose the wrong magnetic order in a metal."]}, "run_times": {"this_property": ["r²SCAN+rVV10 single point with electric field gradients, 2 runs (12 atoms, spin-polarised): 99 s (242 k-points) and 3.2 min (529 k-points) on 16 vCPUs (Intel Xeon)."]}}